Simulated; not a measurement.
{"formula": "Cs3Hg2NiF9", "space_group": "P-3m1", "property": "Bader charges", "method": {"name": "r²SCAN+U (U = 2.4 eV on Ni), with Bader's analysis of the density", "program": "our DFT code", "known_error": "In our tests on over 100 crystals, our DFT code's and VASP's mean charges of an element differed by 0.01 e in the median, and by about 0.3 e at most, in perchlorates, where our DFT code's match a calculation with all the electrons."}, "notes": ["A Bader charge is not an oxidation state: in a salt it's usually smaller, and in an alloy it also counts how the atoms share the space.", "Our own script averages the atoms' charges, and gives any maximum of the density on a bond between two like atoms of a non-metal or metalloid to those atoms.", "The values leave out spin–orbit coupling.", "The remaining notes are on the crystal's structure and ground state.", "In our tests on five chlorides and bromides, the gap in r²SCAN with a U was up to 1.5 eV too narrow. We have tested no fluoride, whose gap may be several eV too narrow.", "r²SCAN+U can choose the wrong magnetic order, or give one to a crystal that really has none."], "structure": {"cell": {"a": 6.265, "c": 7.7}, "sites": [["Cs", "1a", 0, 0, 0], ["Cs", "2d", "1/3", "2/3", 0.3317], ["Hg", "2d", "1/3", "2/3", 0.8154], ["Ni", "1b", 0, 0, 0.5], ["F", "3e", 0.5, 0, 0], ["F", "6i", 0.1539, 0.8461, 0.6512]], "relaxed_in": "r²SCAN+U (U = 2.4 eV on Ni)", "starting_structure": "a calculated one from the Alexandria database"}, "values": {"mean_charges_e": {"Cs": 0.92, "Hg": 1.31, "Ni": 1.5, "F": -0.77}, "mean_basin_volumes_Å3": {"Cs": 30.9, "Hg": 17.4, "Ni": 8.9, "F": 13.9}}, "ground_state": {"method": "r²SCAN+U", "program": "our DFT code", "energy_above_hull_meV_per_atom": 5, "magnetic_order": "antiferromagnetic"}, "run_times": {"this_property": ["Our DFT code, r²SCAN+U single point with Bader charges (30 atoms, 72 k-points, spin-polarised): 33 s on 16 vCPUs (AMD EPYC)."]}}